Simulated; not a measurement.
{"formula": "CsAlSiO4", "space_group": "Pna2_1", "property": "large polarons", "method": {"name": "r²SCAN, by Fröhlich's model and Feynman's solution of it, from the band masses, the Born charges and the vibrations at Γ", "program": "dft", "known_error": "In our tests on six simple semiconductors and halides, the electrons' coupling lay within 20% of the value that follows from measurements in five (listed by Devreese, arXiv:cond-mat/0004497) and was half of it in CuCl (whose measured phonon we took from memory), and holes, edges of d or f bands and compounds of Pb, Bi or Po weren't tested."}, "notes": ["Masses are in electron masses, at the polar phonons' energy from each band edge, and α is the Fröhlich coupling. The model leaves out short-range forces, which can trap a carrier whatever its α.", "Here k is in the reciprocal vectors of the cell that is given.", "The remaining notes are on the crystal's structure and ground state.", "The gap in r²SCAN is typically 20 to 30% too narrow, by our tests."], "caution": "Some of these results are doubtful; see the notes after them.", "values": {"electron_frohlich_coupling": 3.49, "electron_polaron_binding_meV": 145, "electron_polaron_mass_m_e": 0.93, "hole_frohlich_coupling": null, "hole_polaron_binding_meV": null, "hole_polaron_mass_m_e": null, "mean_longitudinal_polar_phonon_meV": 39}, "structure": {"cell": {"a": 8.936, "b": 9.446, "c": 5.436}, "sites": [["Cs", "4a", -0.0007, 0.2017, 0], ["Al", "4a", 0.1834, 0.4158, 0.4912], ["Si", "4a", 0.1899, 0.5846, 0.991], ["O", "4a", 0.0098, 0.5883, 0.9908], ["O", "4a", 0.2476, 0.2438, 0.4552], ["O", "4a", 0.2517, 0.487, 0.766], ["O", "4a", 0.2519, 0.5192, 0.2484]], "relaxed_in": "r²SCAN", "starting_structure": "a calculated one from the Materials Project"}, "ground_state": {"method": "r²SCAN", "program": "dft", "energy_above_hull_meV_per_atom": 0, "magnetic_order": "none"}, "notes_on_the_results": {"notes": ["ε∞ is 2.51 and ε₀ is 6.85, and 1/ε∞ − 1/ε₀, as a mean over directions, is 0.252. The longitudinal polar modes that screen most lie between 11 and 137 meV. One mean stands for them only roughly.", "Electrons, at Γ: the conductivity mass is 0.43, and α uses ⟨√m⟩² = 0.43. Summed over the polar modes, α is 3.49, and with a mean phonon of 39 meV the length √(ħ/2mω) is 14.9 Å. The polaron is bound by 145 meV, and its mass is 0.93.", "Holes, at Γ: the conductivity mass is 2.2, and α uses ⟨√m⟩² = 2.6. Summed over the polar modes, α is 8.52, and with a mean phonon of 39 meV the length √(ħ/2mω) is 6.2 Å. The polaron is bound by 415 meV, and its mass is 290. With the band's anisotropy, the coupling is taken to add to the polaron's mass as α = 10.30 would in a round band. By direction and band, the masses run from about 1.2 to 8.8 or more, so one mass stands for them only roughly. The polaron's binding and mass are unsure, since so strongly coupled a carrier may well trap itself and hop, which a large polaron's model doesn't describe. None of these numbers for the holes counts as a value, since in r²SCAN another valley at a point near k = (0, 0, 0.26), or a flat stretch of the band, lies within 0.05 eV of their edge, and the model leaves that out."]}, "run_times": {"this_property": ["r²SCAN DFPT Γ-point phonons, permittivity and Born charges with their ground state (28 atoms, 24 k-points, further k-points of its own for the field's response): 80 s on 16 vCPUs (Intel Xeon).", "r²SCAN single point with band energies, 3 runs (28 atoms, 24 k-points): from 13 s (bands at 12 k-points) to 42 s (bands at 56 k-points) on 16 vCPUs, summing to 75 s.", "r²SCAN single point with band energies (28 atoms, 24 k-points, bands at 6 k-points): 13 s on 4 vCPUs (AMD EPYC).", "Together these used 42 vCPU-minutes."]}}